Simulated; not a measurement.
{"material": "amorphous In₈₃W₁₇ oxide", "family": "amorphous oxide semiconductors", "design": {"base": "In", "second": "W", "second_percent": 17, "third": null, "third_percent": 0, "fourth": null, "fourth_percent": 0}, "nominal_atomic_percent": {"In": 30.13, "O": 63.7, "W": 6.17}, "method": "One cell of this glass, which learned potentials quenched from the melt and DFT then relaxed. One cell's values scatter about the glass's. Springs kept the hot anions from pairing. So fast a quench leaves more disorder than a real glass has, and the composition may really crystallise or unmix. VASP then calculated the cells in r²SCAN+rVV10 at one k-point, without spin. A cell counts as relaxed if no force is over 0.15 eV/Å. A learned potential proposes how the ions follow a strain or a field, and directions in which it slides are pinned. That can leave one cell's modulus a fifth too high. The moduli are Voigt's averages, an upper bound. Neighbours are counted within 1.32 times the cation's usual distance to its three nearest anions, and their means are over the cations. The mean bond length averages each kind of bond's median. The formation energy is from the elements' crystals and molecules, whose runs had their own cutoff and k-meshes, with no correction. The electrons' responses are plain r²SCAN's. ε∞ is from our DFT code, by perturbation theory on a 3×3×3 mesh, with the cells as VASP had relaxed them. The ions' part of κ is VASP's, with Born charges from a finite field at one k-point. The spectrum is VASP's, of independent electrons on a 3×3×3 mesh, with the empty bands raised by HSE06's shift. Tauc's line is fitted where α is 30,000 to 200,000 per cm, and no gap is given where it ends well below the cells' lowest transitions. The index is at 633 nm, from our DFT code's ε∞, with that spectrum's dispersion.", "check_against_measurements": {"summary": "Against measurements on dense films and bulk glasses of oxides and oxynitrides, this method's mean error, and its root-mean-square error in a change, were: density 1% low and 5% (45 cases); Young's modulus 18% low and 21% (29 cases); index 1% high and 3% (34 cases); dielectric constant κ 3% low and 37% (76 cases); Tauc gap 13% low and 23% (31 cases, and 1 with no value). Over amorphous materials of all sorts, they were 1% high and 2% for 50 bond lengths, and 1% high and 13% for 53 coordination numbers. No formation energy or thermal conductivity was compared. Those cases had ε∞ from VASP's finite field at one k-point, so the index and κ with our DFT code's ε∞ haven't been compared with measurements.", "properties": {"density": {"bar": "met", "least_change_taken_as_resolved": "12%"}, "Young's modulus": {"bar": "missed, with an error in a change of 21% (23% among films), against a bar of 11% and 64% for predicting no change", "least_change_taken_as_resolved": "26%"}, "refractive index": {"bar": "missed, with an error in a change of 4.1% among films, against a bar of 3.5% and 19% for predicting no change", "least_change_taken_as_resolved": "7%"}, "dielectric constant κ": {"bar": "missed, with an error in a change of 37% (45% among films), against a bar of 15% and 90% for predicting no change", "least_change_taken_as_resolved": "57%"}, "mean bond length": {"bar": "missed, with an error in a change of 2.7% among films, against a bar of 2% and 22% for predicting no change", "least_change_taken_as_resolved": "4%"}, "mean coordination number": {"bar": "missed, with an error in a change of 13% (15% among films), against a bar of 10% and 69% for predicting no change", "least_change_taken_as_resolved": "17%"}}}, "atoms_in_the_cell": {"In": 30, "O": 63, "W": 6}, "density_g_per_cm3": 7.138, "youngs_modulus_gpa": 92.105, "mean_coordination": 5.694, "mean_bond_length_angstrom": 2.118, "formation_energy_ev_per_atom": -1.907, "static_dielectric_constant": 18.278, "refractive_index": 2.178, "tauc_gap_ev": 3.139, "bulk_modulus_gpa": 100.158, "shear_modulus_gpa": 34.196, "electronic_dielectric_constant": 4.502, "hse06_gap_between_levels_at_gamma_ev": 2.841, "failures": [], "structure_from_the_learned_potential": {"cubic_cell_side_angstrom": 10.898, "positions_angstrom": {"In": [[7.267, 9.891, 4.144], [5.643, 2.179, 2.166], [9.666, 6.882, 4.732], [8.816, 1.728, 1.819], [7.566, 7.084, 1.534], [4.347, 0.259, 9.717], [7.522, 1.551, 9.668], [4.658, 5.478, 0.952], [4.088, 10.786, 4.173], [2.922, 8.482, 0.5], [0.467, 0.662, 3.991], [1.859, 1.374, 7.314], [7.274, 4.472, 3.845], [10.341, 6.39, 7.777], [10.185, 9.258, 2.149], [1.072, 0.236, 0.402], [6.483, 10.149, 1.079], [4.79, 7.404, 3.629], [10.425, 3.811, 4.424], [8.855, 1.656, 6.064], [1.542, 8.508, 3.905], [7.949, 4.542, 10.781], [5.744, 7.645, 9.483], [6.026, 10.212, 7.064], [7.645, 4.224, 7.546], [4.628, 3.514, 8.694], [2.311, 5.75, 5.881], [2.124, 5.832, 9.572], [0.143, 5.877, 1.451], [10.277, 9.856, 6.504]], "O": [[0.211, 1.424, 9.797], [1.31, 5.548, 7.762], [0.335, 5.416, 5.283], [7.168, 0.63, 2.626], [2.473, 10.168, 10.154], [3.356, 4.157, 4.401], [3.305, 1.878, 8.776], [1.425, 10.226, 7.508], [2.829, 6.956, 4.198], [5.795, 2.995, 4.254], [8.866, 2.27, 8.137], [9.317, 7.646, 9.082], [4.996, 9.331, 10.766], [10.522, 0.468, 1.919], [3.738, 4.463, 6.852], [6.412, 6.089, 10.891], [0.013, 0.983, 6.093], [6.768, 8.433, 7.764], [1.406, 2.512, 4.032], [10.509, 9.662, 4.228], [9.27, 10.26, 8.412], [10.808, 7.384, 2.936], [5.784, 0.111, 5.24], [7.352, 3.434, 1.878], [2.191, 10.349, 4.637], [8.094, 8.934, 2.331], [5.835, 3.131, 6.906], [9.295, 4.697, 8.863], [9.584, 2.023, 3.83], [5.633, 1.176, 0.328], [7.469, 8.494, 10.647], [1.669, 6.737, 0.44], [7.806, 7.931, 4.991], [3.522, 1.781, 5.889], [4.088, 9.841, 7.958], [1.126, 7.966, 8.92], [3.819, 4.778, 10.078], [6.099, 0.66, 8.554], [6.644, 3.521, 9.454], [10.464, 9.305, 0.03], [8.503, 6.155, 6.588], [0.591, 3.041, 7.74], [2.689, 7.797, 6.673], [6.131, 5.509, 5.403], [6.236, 6.065, 2.78], [1.619, 9.476, 1.915], [1.904, 2.039, 1.28], [10.684, 7.88, 6.281], [8.294, 10.598, 5.899], [3.599, 7.576, 9.348], [9.062, 2.728, 10.807], [9.159, 5.246, 3.454], [1.4, 4.481, 2.337], [8.447, 3.617, 5.643], [5.353, 9.426, 3.039], [6.253, 6.025, 7.955], [4.132, 3.745, 1.87], [8.243, 10.884, 10.865], [9.14, 6.02, 0.735], [5.349, 7.998, 5.623], [4.126, 7.283, 1.648], [0.529, 4.211, 10.289], [3.801, 1.574, 3.038]], "W": [[2.486, 8.791, 8.093], [4.49, 3.253, 5.564], [10.527, 3.045, 9.247], [6.706, 6.966, 6.359], [9.031, 9.22, 9.837], [2.498, 3.063, 2.591]]}}, "structure_relaxed_by_dft": {"cubic_cell_side_angstrom": 10.893, "positions_angstrom": {"In": [[7.268, 9.899, 4.139], [5.644, 2.182, 2.166], [9.669, 6.896, 4.713], [8.823, 1.745, 1.822], [7.559, 7.076, 1.526], [4.344, 0.259, 9.709], [7.52, 1.545, 9.664], [4.64, 5.475, 0.951], [4.078, 10.787, 4.195], [2.937, 8.475, 0.508], [0.458, 0.658, 3.98], [1.855, 1.372, 7.293], [7.283, 4.478, 3.85], [10.34, 6.385, 7.775], [10.159, 9.258, 2.138], [1.076, 0.229, 0.395], [6.475, 10.141, 1.087], [4.813, 7.405, 3.64], [10.44, 3.813, 4.422], [8.841, 1.658, 6.06], [1.55, 8.502, 3.884], [7.937, 4.532, 10.78], [5.738, 7.628, 9.483], [6.018, 10.199, 7.053], [7.631, 4.229, 7.547], [4.623, 3.507, 8.688], [2.313, 5.769, 5.891], [2.123, 5.825, 9.565], [0.147, 5.867, 1.436], [10.275, 9.851, 6.504]], "O": [[0.221, 1.425, 9.793], [1.311, 5.533, 7.754], [0.339, 5.425, 5.282], [7.183, 0.641, 2.625], [2.468, 10.143, 10.127], [3.347, 4.15, 4.392], [3.298, 1.867, 8.765], [1.395, 10.229, 7.533], [2.846, 6.96, 4.203], [5.802, 3.004, 4.241], [8.867, 2.267, 8.134], [9.31, 7.637, 9.074], [4.993, 9.334, 10.757], [10.51, 0.466, 1.911], [3.742, 4.47, 6.842], [6.402, 6.075, 10.885], [0.004, 0.99, 6.081], [6.772, 8.419, 7.764], [1.406, 2.498, 4.048], [10.492, 9.649, 4.222], [9.262, 10.258, 8.401], [10.812, 7.386, 2.915], [5.788, 0.131, 5.237], [7.351, 3.445, 1.87], [2.175, 10.341, 4.642], [8.078, 8.929, 2.33], [5.829, 3.129, 6.9], [9.287, 4.693, 8.857], [9.576, 2.037, 3.826], [5.63, 1.18, 0.325], [7.461, 8.481, 10.637], [1.713, 6.709, 0.466], [7.797, 7.927, 4.974], [3.525, 1.774, 5.885], [4.087, 9.833, 7.949], [1.114, 7.935, 8.927], [3.813, 4.761, 10.072], [6.1, 0.649, 8.549], [6.638, 3.511, 9.45], [10.467, 9.296, 0.023], [8.488, 6.162, 6.581], [0.593, 3.04, 7.727], [2.67, 7.812, 6.687], [6.108, 5.514, 5.399], [6.243, 6.057, 2.784], [1.642, 9.487, 1.912], [1.899, 2.022, 1.29], [10.677, 7.874, 6.279], [8.29, 10.59, 5.896], [3.594, 7.566, 9.351], [9.067, 2.724, 10.801], [9.169, 5.244, 3.448], [1.371, 4.464, 2.355], [8.442, 3.624, 5.644], [5.353, 9.438, 3.042], [6.243, 6.01, 7.954], [4.12, 3.745, 1.873], [8.238, 10.857, 10.851], [9.136, 6.011, 0.729], [5.352, 8.019, 5.631], [4.165, 7.296, 1.654], [0.523, 4.222, 10.283], [3.801, 1.574, 3.048]], "W": [[2.47, 8.801, 8.12], [4.493, 3.257, 5.552], [10.517, 3.043, 9.236], [6.711, 6.967, 6.362], [9.019, 9.217, 9.829], [2.495, 3.057, 2.605]]}}, "run_times": ["r²SCAN response to a field in our DFT code, 4 runs (99 atoms): 32 to 37 s each on one H100."]}